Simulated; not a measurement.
{"formula": "Tb3Fe5O12", "space_group": "Ia-3d", "property": "relaxed structure and ground state", "method": {"name": "vdW-DF2", "program": "VASP 6.6.1", "in_general": "The crystal is relaxed with density functional theory in VASP, a plane-wave PAW code, using vdW-DF2, a nonlocal van der Waals functional, with spin. DFT starts from a learned potential's guess (PET-MAD or PET-OMat) where that lies near the starting structure, and from the starting structure too where the guess goes far. A few collinear magnetic orders are tried wherever a moment survives, and the relaxation keeps the starting symmetry unless such an order lowers it. All this is at 0 K, for perfectly ordered crystals, without zero-point energy, spin–orbit coupling or a Hubbard U. VASP gives the energies, forces and stresses, and our own optimiser moves the atoms and the cell, with the stress corrected for the finite cutoff.", "caveats": ["Holding 4f in the core can leave false steps in formation energy against La and Lu, which keep it in the valence. We haven't measured them in vdW-DF2. A frozen 4f shell overstates the lanthanides' contraction. In our r²SCAN tests against measured cells, insulators' volumes were typically 2% too large with Pr or Nd and 1 to 2% too small with Dy to Tm, against 0.5% too large with Y, La or Lu.", "This functional's exchange is a GGA's, which makes a magnetic insulator's gap far too narrow, or closes it. In our test rev-vdW-DF2 gave NiCl₂ 1.0 eV, where HSE06 gave 4.2.", "Our PAW files hold the 4f electrons of Tb in the core, as those of a trivalent ion, so its 4f moments and levels are left out unless a method treats that shell by name."]}, "notes": ["Tb is calculated as trivalent, with its 4f electrons held in the core, so their moment and levels are left out.", "Holding 4f in the core can leave false steps in formation energy against La and Lu, which keep it in the valence. We haven't measured them in vdW-DF2. A frozen 4f shell overstates the lanthanides' contraction. In our r²SCAN tests against measured cells, insulators' volumes were typically 2% too large with Pr or Nd and 1 to 2% too small with Dy to Tm, against 0.5% too large with Y, La or Lu.", "This functional's exchange is a GGA's, which makes a magnetic insulator's gap far too narrow, or closes it. In our test rev-vdW-DF2 gave NiCl₂ 1.0 eV, where HSE06 gave 4.2."], "values": {"volume_Å3_per_atom": 12.68, "density_g_per_cm3": 6.21, "formation_energy_eV_per_atom": -2.502, "band_gap_eV": 0.67, "least_direct_gap_eV": 0.67, "magnetic_order_without_4f_moments": "ferrimagnetic", "net_spin_moment_without_4f_moments_μB_per_formula_unit": 5.0, "largest_atomic_spin_moment_without_4f_moments_μB": 3.56}, "structure": {"cell": {"a": 12.66}, "sites": [["Tb", "24c", 0.125, 0, 0.25], ["Fe", "16a", 0, 0, 0], ["Fe", "24d", 0.375, 0, 0.25], ["O", "96h", 0.0277, 0.0562, 0.6506]], "relaxed_in": "vdW-DF2", "starting_structure": "a measured one from the Crystallography Open Database", "before_relaxation": {"space_group": "Ia-3d", "cell": {"a": 12.435}, "sites": [["Tb", "24c", 0.125, 0, 0.25], ["Fe", "16a", 0, 0, 0], ["Fe", "24d", 0.375, 0, 0.25], ["O", "96h", 0.0271, 0.0562, 0.6495]]}}, "measured": ["Measured at an unlisted temperature: a = 12.435 Å (Izvestiya Akademii Nauk SSSR, Neorganicheskie Materialy 9, 809, 1973; COD 1525935). The relaxed volume is 5.5% larger. In the measured cell, the relaxed fractional coordinates put every atom within 0.02 Å of its measured place."], "notes_on_the_results": {"notes": ["Relaxed Tb₃Fe₅O₁₂: space group Ia-3d, 80 atoms in the primitive cell, 12.68 Å³ per atom, 6.21 g/cm³", "Neighbours: Tb has 8 O (4 at 2.41 and 4 at 2.50 Å). Fe1 has 6 O at 2.06 Å [FeO₆ octahedron, angles 84 to 96°]. Fe2 has 4 O at 1.90 Å [FeO₄ tetrahedron, angles 99 to 115°]. O has 2 Fe at 1.90 and 2.06 Å (126° apart) and 2 Tb at 2.41 and 2.50 Å. The shortest Tb–Fe distance is 3.16 Å, Fe–Fe 3.54 Å and Tb–Tb 3.88 Å.", "Formation energy: −2.502 eV per atom, from hcp Tb (space group P6_3/mmc), ferromagnetic bcc Fe (space group Im-3m) and O₂ molecules.", "Magnetism: undecided, since a doubled cell would be over our limit of 80 atoms, and so no order that alternates from cell to cell was tried. The results here are for the lowest order that was found without doubling the cell, which is ferrimagnetic, with a net moment of 5.00 μB per formula unit (μ₀M = 0.230 T). Spins are opposed in all of the Fe1–Fe2 pairs at 3.54 Å and in none of the Fe2–Fe2 pairs at 3.88 Å. The moments within atomic spheres, whose radii are about 0.4 of each atom's shortest bond and so grow with it, are Fe1 −3.56, Fe2 3.34, O 0.09 μB. Tb's 4f moment is left out, since its 4f electrons are held in the core.", "This is the lowest state found from 12 collinear starts. On the structure relaxed from parallel spins, rougher runs with fewer k-points give the states these energies in meV per Fe, by the share of Fe1–Fe2 pairs that are opposed: this order (all at 3.56 Å), −327; half at 3.56 Å, −168; parallel, 0; no moments, +710. With each relaxed and with the full k-points, this state lies 392 meV per Fe below parallel spins. In the list, the states at 0 and +710 are metals.", "Band gap (vdW-DF2): 0.67 eV, direct, at Γ. Both edges belong to the majority spin."]}, "run_times": {"this_calculation": ["The learned potential PET-OMat, first guess at the structure, which DFT may not use (80 atoms): 15 s on 4 vCPUs (AMD EPYC).", "VASP, vdW-DF2 single point, 16 runs (80 atoms): from 8.4 min (3×3×3 k-mesh, light settings) to 68 min (2×2×2 k-mesh, spin-polarised, light settings) on 32 vCPUs, summing to 6.9 h.", "The learned potential PET-OMat, finite-difference Hessian to precondition DFT's relaxation, 3 runs (80 atoms): 10 to 18 s each on 4 vCPUs (AMD EPYC), summing to 41 s.", "VASP, vdW-DF2 relaxation, 3 runs (80 atoms, 3×3×3 k-mesh, spin-polarised): from 69 min (5 steps) to 1.8 h (4 steps) on 32 vCPUs (AMD EPYC), summing to 4.3 h.", "VASP, vdW-DF2 single point with band energies (80 atoms, 3×3×3 k-mesh, bands at 24 k-points, spin-polarised): 3.9 h on 32 vCPUs (AMD EPYC).", "Together these used 482 vCPU-hours."]}}